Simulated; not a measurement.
{"formula": "YTi2Ir2", "space_group": "I4/mmm", "property": "relaxed structure and formation energy", "method": {"name": "r²SCAN", "program": "dft", "known_error": "On alloys and other crystals with few anions or none in our tests, it missed measured formation enthalpies by 0.05 eV per atom and volumes by 1.5% on average. Its competing phases and elements may have used any of our builds. Put on one zero, their energies agreed within 0.13 meV per atom in nine of ten, but about one magnetic run in fifty ended in another state."}, "notes": ["A learned potential took the relaxation's first steps, and DFT finished it. No distortion of lower symmetry was looked for, except any that an order of spins or orbitals brings, so the crystal may be unstable against one.", "The values with spin–orbit coupling rest on a further run, with no atom moved. All the others leave it out.", "The hull is built from a list of measured and predicted phases of these elements, in the same method. Most of those were relaxed by a learned potential and then loosely by DFT, which in a few left the potential's cell as it was.", "In our tests the cohesive energies of 22 transition metals missed by 0.4 eV per atom on average, and a compound carries its elements' errors in proportion.", "The states at the Fermi level are averaged over about 0.1 eV.", "The formation energy is relative to hcp Y (ferromagnetic in r²SCAN, unlike the real metal; the moments lower that metal by about 40 meV per Y atom), ω-Ti (lower in r²SCAN than its usual form) and fcc Ir.", "Our list of phases has no other structure of this formula, so none was compared."], "values": {"formation_energy_eV_per_atom": -0.904, "energy_above_hull_meV_per_atom": 0, "cohesive_energy_eV_per_atom": 6.45, "band_gap_eV": 0.0, "states_at_fermi_level_per_eV_per_atom": 0.93, "unenhanced_sommerfeld_coefficient_mJ_per_K2_per_mol_of_atoms": 2.19, "density_g_per_cm3": 9.85, "volume_Å3_per_atom": 19.19, "magnetic_order": "none", "formation_energy_with_spin_orbit_eV_per_atom": -0.908, "band_gap_with_spin_orbit_eV": 0.0, "states_at_fermi_level_with_spin_orbit_per_eV_per_atom": 0.94, "dimensions_of_bonding": 3, "is_polar": false, "nearest_neighbours_Å": {"Ti–Ir": 2.54, "Y–Ir": 3.26}, "neighbours": {"Y": "8 Ir at 3.26 Å and 8 Ti at 3.41 Å", "Ti": "4 Ir at 2.54 Å, 4 Ti at 2.99 Å and 4 Y at 3.41 Å [distorted cuboctahedron]", "Ir": "4 Ti at 2.54 Å, 1 Ir at 2.56 Å and 4 Y at 3.26 Å"}, "lowest_mixture_of_other_formulas": [{"formula": "YTiIr", "space_group": "Pnma", "share_of_atoms": 0.6, "formation_energy_eV_per_atom": -0.811, "structure_is_from": "our own calculations"}, {"formula": "TiIr", "space_group": "Cmmm", "share_of_atoms": 0.4, "formation_energy_eV_per_atom": -0.957, "structure_is_from": "OQMD"}], "energy_above_that_mixture_meV_per_atom": -34}, "structure": {"cell": {"a": 4.232, "c": 10.71}, "sites": [["Y", "2a", 0, 0, 0], ["Ti", "4d", 0, 0.5, 0.25], ["Ir", "4e", 0, 0, 0.3804]], "relaxed_in": "r²SCAN", "before_relaxation": {"source": "a calculated one from the Open Quantum Materials Database", "space_group": "I4/mmm", "cell": {"a": 4.233, "c": 10.749}, "sites": [["Y", "2a", 0, 0, 0], ["Ti", "4d", 0, 0.5, 0.25], ["Ir", "4e", 0, 0, 0.38]]}}, "notes_on_the_results": {"notes": ["No lower state came from starting with parallel or opposed spins. The first, coarse run had moments, which died in the relaxation."]}, "run_times": {"relaxation_and_ground_state": ["The learned potential PET-MAD, first guess at the structure, which DFT may not use (5 atoms): 12 s on 4 vCPUs (Intel Xeon).", "r²SCAN single point, 15 runs: from 5 s (5 atoms, 864 k-points) to 30 s (5 atoms, 400 k-points, spin-polarised, light settings) on 4 vCPUs, summing to 3.4 min.", "r²SCAN single point, 2 runs (10 atoms, spin-polarised, light settings): 6 s (196 k-points) and 6 s (200 k-points) on 16 vCPUs (AMD EPYC).", "r²SCAN relaxation, 2 runs (5 atoms, 400 k-points, spin-polarised, 6 steps): 15 to 22 s each on 4 vCPUs.", "r²SCAN single point with band energies (5 atoms, 512 k-points, bands at 187 k-points): 11 s on 4 vCPUs (Intel Xeon 6975P-C).", "r²SCAN single point with density of states (5 atoms, 243 k-points, 1,944-point k-mesh for the density of states): 13 s on 4 vCPUs (Intel Xeon 6975P-C).", "r²SCAN+SOC single point with density of states (5 atoms, 243 k-points, 1,944-point k-mesh for the density of states): 11 s on 16 vCPUs (AMD EPYC).", "Together these used 25 vCPU-minutes."]}}